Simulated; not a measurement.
{"formula": "SrPt2In", "space_group": "R-3m", "property": "orbital make-up of the electronic states", "method": {"name": "r²SCAN, with Löwdin's projections of the states", "program": "our DFT code", "known_error": "In our tests on 61 crystals, our DFT code and VASP agreed within 0.05 eV on a centre and 1 point on a share nine times in ten, but another choice of orbitals often changes a share by 10 to 60% of itself, and typically moves a centre by 0.1 eV, or by 0.3 for an early metal's d and 0.7 for a metal's p."}, "notes": ["Our DFT code projects the states on free atoms' orbitals, made orthogonal by Löwdin's method, and our own script averages over energy, so counts and shares are approximate.", "A shell's centre is the mean energy of the middle 80% of its filled states, over all its element's atoms, and its marks are the means around their 10% and 90% points. Its count includes its share of the bonds, so a formally empty shell has one too.", "Energies are from the Fermi level, and states are counted down to −12 eV, or −17 for In 5s and In 5p. A shell may have gaps between its marks, so its centre is a mean and needn't be a level. Weight in a distant band can pull a mark far out, and the centre too.", "Densities of states are of both spins, and are converged to about 5%, except beside narrow peaks and in dips. Those at the Fermi level are averaged over about 0.1 eV, so beside a steep edge they take in its tail.", "The rest of the states lies in shells that aren't named, such as most elements' outer s, or in no orbital, as between the atoms. Most metals' empty p shells aren't projected on, so their neighbours' counts and shares take in part of that weight.", "The empty d shell of Sr is projected on for the shares, and not for the counts.", "The d shell of Sr is wide enough to take in part of the neighbours' states, so its weight at the Fermi level can be too high.", "These states are calculated without spin–orbit coupling, which would split In 5p and Pt 5d."], "values": {"filled_shells": {"Pt 5d": {"electrons_per_atom": 9.2, "centre_eV": -2.84, "lower_mark_eV": -4.5, "upper_mark_eV": -1.4}, "In 5s": {"electrons_per_atom": 1.3, "centre_eV": -6.22, "lower_mark_eV": -8.1, "upper_mark_eV": -1.6}, "In 5p": {"electrons_per_atom": 2.3, "centre_eV": -3.2, "lower_mark_eV": -5.6, "upper_mark_eV": -0.6}}, "states_at_the_fermi_level_per_eV_per_atom": 0.35, "mean_states_per_eV_per_atom_in_ranges_from_the_fermi_level": {"−1.5 to 0 eV": 0.62, "−0.3 to 0 eV": 0.38, "0 to 0.3 eV": 0.37, "0 to 1.5 eV": 0.4}, "shares_at_the_fermi_level_percent": {"Pt 5d": 32, "In 5p": 28, "Sr 4d": 16, "In 5s": 4, "the rest": 19}, "states_at_the_fermi_level_per_eV_per_atom_of_its_element": {"Sr 4d": 0.23, "Pt 5d": 0.23, "In 5s": 0.062, "In 5p": 0.39}}, "structure": {"cell": {"a": 4.622, "c": 15.609}, "sites": [["Sr", "3a", 0, 0, 0], ["Pt", "6c", 0, 0, 0.1977], ["In", "3b", 0, 0, 0.5]], "relaxed_in": "r²SCAN", "starting_structure": "a calculated one from the Alexandria database"}, "ground_state": {"method": "r²SCAN", "program": "our DFT code", "energy_above_hull_meV_per_atom": 78, "magnetic_order": "none"}, "notes_on_the_results": {"notes": ["Within 1.5 eV of the Fermi level the density of states, per eV and atom and averaged over about 0.1 eV, is highest (2.66) at the lower end of that range. Within 1.5 eV of the Fermi level it is lowest (0.34) at −0.60 eV."]}, "run_times": {"this_property": ["Our DFT code, r²SCAN single point with density of states, 2 runs (4 atoms, 9×9×9 k-mesh, 17×17×17 k-mesh for the density of states): 38 to 40 s each on 4 vCPUs (AMD EPYC).", "Of these, the runs added for the analysis of the shells (methods run: r²SCAN) used 2.7 vCPU-minutes.", "Of these, the runs added for the analysis of the Fermi level (methods run: r²SCAN) used 2.5 vCPU-minutes.", "A calculation may also rest on runs that weren't added for it."]}}